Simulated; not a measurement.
{"formula": "(NH4)2Co[B6O7(OH)6]2·4H2O", "space_group": "P-1", "property": "effective masses", "method": {"name": "r²SCAN+U+rVV10 without spin–orbit coupling or phonons, as the bare bands' conductivity masses, averaged over each edge's carriers at 300 K", "program": "The DFT code and BoltzTraP2 26.3.1"}, "notes": ["A carrier's mass is the harmonic mean over directions.", "The distance to the next band is the least at one k-point, among the states within 0.1 eV of the edge.", "A density-of-states mass is that of one band with both spins which would hold as many carriers.", "The moments are held in their order, which a real crystal may have lost at 300 K. Another order, even of nearly the same energy, can halve or double a heavy mass.", "Values are capped at 50 mₑ. A heavier mass is only rough, and the interpolation's noise can make it far too light.", "These masses can depend strongly on the U, and with the same U two codes differed by a quarter in one of our tests. Real carriers in such a crystal may hop as small polarons, which are left out.", "Coordinates of k are in the reciprocal axes of the conventional cell.", "The remaining notes are on the crystal's structure and ground state.", "In our tests on oxides, the gap in r²SCAN with a U missed measured ones by 0.5 eV on average, and was about as often too wide as too narrow.", "r²SCAN+U+rVV10 can choose the wrong magnetic order, or give one to a crystal that really has none."], "caution": "Some of these results are doubtful; see the notes after them.", "structure": {"cell": {"a": 7.379, "b": 7.773, "c": 10.872, "alpha": 107.99, "beta": 95.66, "gamma": 89.71}, "sites": [["N", "2i", 0.2722, 0.6375, 0.5982], ["H", "2i", 0.0321, 0.3514, 0.0336], ["H", "2i", 0.1259, 0.0367, 0.6031], ["H", "2i", 0.1145, 0.2966, 0.2592], ["H", "2i", 0.1367, 0.9625, 0.7883], ["H", "2i", 0.1682, 0.6319, 0.6529], ["H", "2i", 0.1991, 0.2689, 0.7782], ["H", "2i", 0.2192, 0.6779, 0.5198], ["H", "2i", 0.2805, 0.1865, 0.1094], ["H", "2i", 0.2804, 0.4578, 0.864], ["H", "2i", 0.3125, 0.9665, 0.8807], ["H", "2i", 0.3256, 0.5112, 0.5644], ["H", "2i", 0.3751, 0.7277, 0.6495], ["H", "2i", 0.3917, 0.4286, 0.0697], ["H", "2i", 0.3902, 0.2916, 0.6339], ["Co", "1a", 0, 0, 0], ["B", "2i", 0.1063, 0.5602, 0.2879], ["B", "2i", 0.1272, 0.892, 0.3519], ["B", "2i", 0.1677, 0.6968, 0.1159], ["B", "2i", 0.3333, 0.0087, 0.2075], ["B", "2i", 0.3588, 0.1416, 0.4464], ["B", "2i", 0.4586, 0.7576, 0.0395], ["O", "2i", 0.0175, 0.7506, 0.0403], ["O", "2i", 0.0558, 0.0505, 0.6775], ["O", "2i", 0.0858, 0.4091, 0.3255], ["O", "2i", 0.1172, 0.5466, 0.1601], ["O", "2i", 0.1194, 0.7231, 0.3825], ["O", "2i", 0.1876, 0.9165, 0.8602], ["O", "2i", 0.2053, 0.115, 0.1479], ["O", "2i", 0.2255, 0.8598, 0.2304], ["O", "2i", 0.2288, 0.0267, 0.4599], ["O", "2i", 0.2849, 0.3651, 0.7807], ["O", "2i", 0.3237, 0.638, 0.0401], ["O", "2i", 0.411, 0.2985, 0.0456], ["O", "2i", 0.422, 0.123, 0.329], ["O", "2i", 0.4341, 0.2815, 0.55], ["O", "2i", 0.4674, 0.9316, 0.1177]], "relaxed_in": "r²SCAN+U+rVV10 (U = 2.3 eV on Co)", "starting_structure": "a measured one from the Crystallography Open Database"}, "values": {"electron_mass_mₑ": "over 50", "electron_masses_by_direction_mₑ": {"along a": "over 50", "along b": "over 50", "normal to the ab plane": "over 50"}, "electron_density_of_states_mass_mₑ": 15, "effective_density_of_conduction_states_at_300_K_per_cm3": 1.5e+21, "conduction_bottom_at": "zone-boundary point k = (0, 0.5, −0.5)", "distance_to_the_next_conduction_band_of_its_spin_eV": 1.05, "distance_to_the_conduction_bottom_of_the_other_spin_eV": 1.21, "hole_mass_mₑ": "over 50", "hole_masses_by_direction_mₑ": {"along a": "over 50", "at 7° from c": "over 50", "normal to the ac plane": "over 50"}, "hole_density_of_states_mass_mₑ": 15, "effective_density_of_valence_states_at_300_K_per_cm3": 1.4e+21, "valence_top_at": "zone-boundary point k = (0.5, −0.5, 0)", "distance_to_the_next_valence_band_of_its_spin_eV": 0.13, "distance_to_the_valence_top_of_the_other_spin_eV": 0.26}, "ground_state": {"method": "r²SCAN+U+rVV10", "program": "dft", "energy_above_hull_meV_per_atom": 0, "magnetic_order": "ferromagnetic", "kind_of_order_is_decided_in_this_method": false}, "notes_on_the_results": {"notes": ["The conduction band comes within 0.02 eV of its bottom at the zone-boundary point k = (0.5, −0.5, 0) too.", "Electrons, whose edge lies at the zone-boundary point k = (0, 0.5, −0.5): 1900 mₑ along a, 5400 along b and over 100000 normal to the ab plane, with a harmonic mean of 4200. Their band comes within 0.02 eV of that edge at the zone-boundary point k = (0.5, −0.5, 0), where the gap counts as direct. Their density-of-states mass, that of one band with both spins which would hold as many carriers as all their valleys do, is 15.3 mₑ. At the edge's own wavevector, the next band of its spin lies 1.09 eV higher. Among the states within 0.1 eV of the edge, that vertical distance falls to about 1.05 eV. The other spin's edge lies about 1.21 eV higher.", "Holes, whose edge lies at the zone-boundary point k = (0.5, −0.5, 0): 660 mₑ along a, 4800 at 7° from c and 33000 normal to the ac plane, with a harmonic mean of 1700. Their density-of-states mass, that of one band with both spins which would hold as many carriers as all their valleys do, is 14.8 mₑ. At the edge's own wavevector, the next band of its spin lies 0.15 eV lower. Among the states within 0.1 eV of the edge, that vertical distance falls to about 0.13 eV. The other spin's edge lies about 0.26 eV lower.", "HSE06 puts the conduction bottom at zone-boundary point k = (0, 0.5, 0), so the electrons' masses may differ from these.", "HSE06 puts the valence top at zone-boundary point k = (0, 0.5, 0), so the holes' masses may differ from these.", "The remaining notes are on the crystal's structure and ground state.", "The magnetic order is undecided, since the lowest states are too close to rank with confidence. The spins lie 7.4 Å or more apart and hardly couple, so they would be paramagnetic at all but the lowest temperatures."], "on_the_method": {"known_error": "We have no test on magnets or on crystals of molecules or on bands as narrow as its electrons' and holes', whose masses depend strongly on the functional and the U, and whose real carriers often hop as small polarons."}}, "run_times": {"this_property": ["r²SCAN+U+rVV10 single point with band energies, 4 runs (73 atoms, 90 k-points, spin-polarised): from 1.7 min (bands at 61 k-points) to 7.9 min (bands at 320 k-points) on 16 vCPUs (Intel Xeon), summing to 17 min.", "BoltzTraP2, band interpolation and Boltzmann transport (73 atoms, 5 bands, 61 irreducible k-points): 2 s on 4 vCPUs (AMD EPYC).", "Together these used 4.5 vCPU-hours."]}}